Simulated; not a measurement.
{"series": "on α-cristobalite SiO₂(101) with 4.9 single silanols per nm²: a precursor of Si binds at O–H and loses NMe₂ as HNMe₂", "what_changes": "the rest of the precursor", "about": "These values are gathered from the members' own records, and the series may have further members that aren't given here. A pair of members is compared in the methods that have both. The methods disagree on it if two put it in opposite orders, each by more than any stated margin, and it's otherwise too close to tell if one is within that margin. Signs are counted likewise. A percentage is null where the mean size is within the margin. Agreement between methods doesn't show that they're right.", "quantities": [{"quantity": "the barrier from the lowest earlier minimum on the surface to the saddle, in eV", "methods_and_checks": ["Plane-wave PAW DFT on slabs in the DFT code, with no zero-point terms. A learned potential proposed the structures, r²SCAN+rVV10 converged them, and any other method is a single point on those. This sort of step missed our check against measurements. Against 4 measured apparent activation energies, of silanes with silica's OH and of water with Al–CH₃, with zero-point terms added, r²SCAN+rVV10 was off by 0.27 eV on average (31% of their mean size), and too low in 2. On the same structures the error was 0.26 eV (30%) in HSE06-D3(BJ), 0.28 eV (33%) in rev-vdW-DF2, 0.48 eV (56%) in RPBE. Of 5 differences over 0.3 eV between those cases, r²SCAN+rVV10 had the right sign in 3, and was off by 0.45 eV (55%) on average. One reference was measured in supercritical CO₂, and one is our slope through two measured rates. No barrier of a metal precursor, or on a nitride, was checked. As a rough test of energies, one molecule's ligand exchanges in r²SCAN+rVV10 released this share of a whole cycle's measured heat, which includes the film's condensation: 72% for Al₂O₃. RPBE has no dispersion term, so can put a state that dispersion binds, as it does a large adsorbed molecule, far too high. The methods' agreement is therefore also counted without it. A value “on a cluster” is a hybrid's on the slab, corrected to the named method on a cluster that is cut from it, and so isn't independent of that hybrid's."], "members": [{"member": "SiH(NMe₂)₃", "r²SCAN+rVV10": 0.43, "CCSD(T) on a cluster": 0.41, "HSE06-D3(BJ)": 0.51, "rev-vdW-DF2": 0.42, "RPBE": 0.61, "ωB97M-V": 0.37}, {"member": "SiMe₂(NMe₂)₂", "note": "Its own record lists a doubt.", "r²SCAN+rVV10": 0.52, "CCSD(T) on a cluster": 0.48, "HSE06-D3(BJ)": 0.59, "rev-vdW-DF2": 0.51, "RPBE": 0.69, "ωB97M-V": 0.44}, {"member": "SiMe₃(NMe₂)", "r²SCAN+rVV10": 0.62, "CCSD(T) on a cluster": 0.56, "HSE06-D3(BJ)": 0.65, "rev-vdW-DF2": 0.71, "RPBE": 0.86, "ωB97M-V": 0.56}], "agreement": {"margin": 0.03, "all methods but CCSD(T) on a cluster and RPBE": {"on_each_member's_sign": {"agree": 3, "disagree": 0}, "on_each_pair's_order": {"agree": 3, "disagree": 0}}, "all methods": {"on_each_member's_sign": {"agree": 3, "disagree": 0}, "on_each_pair's_order": {"agree": 3, "disagree": 0}}, "HSE06-D3(BJ) against r²SCAN+rVV10": {"on_each_member's_sign": {"agree": 3, "disagree": 0}, "on_each_pair's_order": {"agree": 3, "disagree": 0}, "mean_difference": 0.06, "mean_absolute_difference_as_percent_of_the_mean_size": 11.5, "mean_absolute_difference_in_changes_between_members_as_percent_of_their_mean_size": 26.3}, "rev-vdW-DF2 against r²SCAN+rVV10": {"on_each_member's_sign": {"agree": 3, "disagree": 0}, "on_each_pair's_order": {"agree": 3, "disagree": 0}, "mean_difference": 0.0233, "mean_absolute_difference_as_percent_of_the_mean_size": 7.0, "mean_absolute_difference_in_changes_between_members_as_percent_of_their_mean_size": 52.6}, "ωB97M-V against r²SCAN+rVV10": {"on_each_member's_sign": {"agree": 3, "disagree": 0}, "on_each_pair's_order": {"agree": 3, "disagree": 0}, "mean_difference": -0.0667, "mean_absolute_difference_as_percent_of_the_mean_size": 12.7, "mean_absolute_difference_in_changes_between_members_as_percent_of_their_mean_size": 10.5}, "CCSD(T) on a cluster against r²SCAN+rVV10": {"on_each_member's_sign": {"agree": 3, "disagree": 0}, "on_each_pair's_order": {"agree": 3, "disagree": 0}, "mean_difference": -0.04, "mean_absolute_difference_as_percent_of_the_mean_size": 7.6, "mean_absolute_difference_in_changes_between_members_as_percent_of_their_mean_size": 21.1}, "RPBE against r²SCAN+rVV10": {"on_each_member's_sign": {"agree": 3, "disagree": 0}, "on_each_pair's_order": {"agree": 3, "disagree": 0}, "mean_difference": 0.197, "mean_absolute_difference_as_percent_of_the_mean_size": 37.6, "mean_absolute_difference_in_changes_between_members_as_percent_of_their_mean_size": 36.8}}}, {"quantity": "the largest rise on the whole way from the reactants to the products, any desorption included, in eV", "methods_and_checks": ["Plane-wave PAW DFT on slabs in the DFT code, with no zero-point terms. A learned potential proposed the structures, r²SCAN+rVV10 converged them, and any other method is a single point on those. This sort of step missed our check against measurements. Against 4 measured apparent activation energies, of silanes with silica's OH and of water with Al–CH₃, with zero-point terms added, r²SCAN+rVV10 was off by 0.27 eV on average (31% of their mean size), and too low in 2. On the same structures the error was 0.26 eV (30%) in HSE06-D3(BJ), 0.28 eV (33%) in rev-vdW-DF2, 0.48 eV (56%) in RPBE. Of 5 differences over 0.3 eV between those cases, r²SCAN+rVV10 had the right sign in 3, and was off by 0.45 eV (55%) on average. One reference was measured in supercritical CO₂, and one is our slope through two measured rates. No barrier of a metal precursor, or on a nitride, was checked. As a rough test of energies, one molecule's ligand exchanges in r²SCAN+rVV10 released this share of a whole cycle's measured heat, which includes the film's condensation: 72% for Al₂O₃. RPBE has no dispersion term, so can put a state that dispersion binds, as it does a large adsorbed molecule, far too high. The methods' agreement is therefore also counted without it. A value “on a cluster” is a hybrid's on the slab, corrected to the named method on a cluster that is cut from it, and so isn't independent of that hybrid's."], "members": [{"member": "SiH(NMe₂)₃", "r²SCAN+rVV10": 0.43, "CCSD(T) on a cluster": 0.41, "HSE06-D3(BJ)": 0.51, "rev-vdW-DF2": 0.42, "RPBE": 0.89, "ωB97M-V": 0.37}, {"member": "SiMe₂(NMe₂)₂", "note": "Its own record lists a doubt.", "r²SCAN+rVV10": 0.52, "CCSD(T) on a cluster": 0.48, "HSE06-D3(BJ)": 0.59, "rev-vdW-DF2": 0.53, "RPBE": 0.89, "ωB97M-V": 0.44}, {"member": "SiMe₃(NMe₂)", "r²SCAN+rVV10": 0.8, "CCSD(T) on a cluster": 0.77, "HSE06-D3(BJ)": 0.82, "rev-vdW-DF2": 0.78, "RPBE": 0.86, "ωB97M-V": 0.76}], "agreement": {"margin": 0.03, "all methods but CCSD(T) on a cluster and RPBE": {"on_each_member's_sign": {"agree": 3, "disagree": 0}, "on_each_pair's_order": {"agree": 3, "disagree": 0}}, "all methods": {"on_each_member's_sign": {"agree": 3, "disagree": 0}, "on_each_pair's_order": {"agree": 0, "disagree": 0, "too_close_to_tell": 3}}, "HSE06-D3(BJ) against r²SCAN+rVV10": {"on_each_member's_sign": {"agree": 3, "disagree": 0}, "on_each_pair's_order": {"agree": 3, "disagree": 0}, "mean_difference": 0.0567, "mean_absolute_difference_as_percent_of_the_mean_size": 9.7, "mean_absolute_difference_in_changes_between_members_as_percent_of_their_mean_size": 16.2}, "rev-vdW-DF2 against r²SCAN+rVV10": {"on_each_member's_sign": {"agree": 3, "disagree": 0}, "on_each_pair's_order": {"agree": 3, "disagree": 0}, "mean_difference": -0.00667, "mean_absolute_difference_as_percent_of_the_mean_size": 2.3, "mean_absolute_difference_in_changes_between_members_as_percent_of_their_mean_size": 8.1}, "ωB97M-V against r²SCAN+rVV10": {"on_each_member's_sign": {"agree": 3, "disagree": 0}, "on_each_pair's_order": {"agree": 3, "disagree": 0}, "mean_difference": -0.06, "mean_absolute_difference_as_percent_of_the_mean_size": 10.3, "mean_absolute_difference_in_changes_between_members_as_percent_of_their_mean_size": 10.8}, "CCSD(T) on a cluster against r²SCAN+rVV10": {"on_each_member's_sign": {"agree": 3, "disagree": 0}, "on_each_pair's_order": {"agree": 3, "disagree": 0}, "mean_difference": -0.03, "mean_absolute_difference_as_percent_of_the_mean_size": 5.1, "mean_absolute_difference_in_changes_between_members_as_percent_of_their_mean_size": 5.4}, "RPBE against r²SCAN+rVV10": {"on_each_member's_sign": {"agree": 3, "disagree": 0}, "on_each_pair's_order": {"agree": 0, "disagree": 0, "too_close_to_tell": 3}, "mean_difference": 0.297, "mean_absolute_difference_as_percent_of_the_mean_size": 50.9, "mean_absolute_difference_in_changes_between_members_as_percent_of_their_mean_size": 108.1}}}, {"quantity": "the saddle's energy from the gas, in eV", "methods_and_checks": ["Plane-wave PAW DFT on slabs in the DFT code, with no zero-point terms. A learned potential proposed the structures, r²SCAN+rVV10 converged them, and any other method is a single point on those. This sort of step missed our check against measurements. Against 4 measured apparent activation energies, of silanes with silica's OH and of water with Al–CH₃, with zero-point terms added, r²SCAN+rVV10 was off by 0.27 eV on average (31% of their mean size), and too low in 2. On the same structures the error was 0.26 eV (30%) in HSE06-D3(BJ), 0.28 eV (33%) in rev-vdW-DF2, 0.48 eV (56%) in RPBE. Of 5 differences over 0.3 eV between those cases, r²SCAN+rVV10 had the right sign in 3, and was off by 0.45 eV (55%) on average. One reference was measured in supercritical CO₂, and one is our slope through two measured rates. No barrier of a metal precursor, or on a nitride, was checked. As a rough test of energies, one molecule's ligand exchanges in r²SCAN+rVV10 released this share of a whole cycle's measured heat, which includes the film's condensation: 72% for Al₂O₃. RPBE has no dispersion term, so can put a state that dispersion binds, as it does a large adsorbed molecule, far too high. The methods' agreement is therefore also counted without it. A value “on a cluster” is a hybrid's on the slab, corrected to the named method on a cluster that is cut from it, and so isn't independent of that hybrid's."], "members": [{"member": "SiH(NMe₂)₃", "r²SCAN+rVV10": -0.54, "CCSD(T) on a cluster": -0.57, "HSE06-D3(BJ)": -0.49, "rev-vdW-DF2": -0.44, "RPBE": 0.89, "ωB97M-V": -0.6}, {"member": "SiMe₂(NMe₂)₂", "note": "Its own record lists a doubt.", "r²SCAN+rVV10": -0.48, "CCSD(T) on a cluster": -0.5, "HSE06-D3(BJ)": -0.41, "rev-vdW-DF2": -0.4, "RPBE": 0.83, "ωB97M-V": -0.53}, {"member": "SiMe₃(NMe₂)", "r²SCAN+rVV10": -0.4, "CCSD(T) on a cluster": -0.42, "HSE06-D3(BJ)": -0.4, "rev-vdW-DF2": -0.26, "RPBE": 0.84, "ωB97M-V": -0.41}], "agreement": {"margin": 0.03, "all methods but CCSD(T) on a cluster and RPBE": {"on_each_member's_sign": {"agree": 3, "disagree": 0}, "on_each_pair's_order": {"agree": 2, "disagree": 0, "too_close_to_tell": 1}}, "all methods": {"on_each_member's_sign": {"agree": 0, "disagree": 3}, "on_each_pair's_order": {"agree": 0, "disagree": 2, "too_close_to_tell": 1}}, "HSE06-D3(BJ) against r²SCAN+rVV10": {"on_each_member's_sign": {"agree": 3, "disagree": 0}, "on_each_pair's_order": {"agree": 2, "disagree": 0, "too_close_to_tell": 1}, "mean_difference": 0.04, "mean_absolute_difference_as_percent_of_the_mean_size": 8.5, "mean_absolute_difference_in_changes_between_members_as_percent_of_their_mean_size": 50.0}, "rev-vdW-DF2 against r²SCAN+rVV10": {"on_each_member's_sign": {"agree": 3, "disagree": 0}, "on_each_pair's_order": {"agree": 3, "disagree": 0}, "mean_difference": 0.107, "mean_absolute_difference_as_percent_of_the_mean_size": 22.5, "mean_absolute_difference_in_changes_between_members_as_percent_of_their_mean_size": 42.9}, "ωB97M-V against r²SCAN+rVV10": {"on_each_member's_sign": {"agree": 3, "disagree": 0}, "on_each_pair's_order": {"agree": 3, "disagree": 0}, "mean_difference": -0.04, "mean_absolute_difference_as_percent_of_the_mean_size": 8.5, "mean_absolute_difference_in_changes_between_members_as_percent_of_their_mean_size": 35.7}, "CCSD(T) on a cluster against r²SCAN+rVV10": {"on_each_member's_sign": {"agree": 3, "disagree": 0}, "on_each_pair's_order": {"agree": 3, "disagree": 0}, "mean_difference": -0.0233, "mean_absolute_difference_as_percent_of_the_mean_size": 4.9, "mean_absolute_difference_in_changes_between_members_as_percent_of_their_mean_size": 7.1}, "RPBE against r²SCAN+rVV10": {"on_each_member's_sign": {"agree": 0, "disagree": 3}, "on_each_pair's_order": {"agree": 0, "disagree": 2, "too_close_to_tell": 1}, "mean_difference": 1.33, "mean_absolute_difference_as_percent_of_the_mean_size": 280.3, "mean_absolute_difference_in_changes_between_members_as_percent_of_their_mean_size": 135.7}}}, {"quantity": "the adsorption energy, in eV", "methods_and_checks": ["Plane-wave PAW DFT on slabs in the DFT code, with no zero-point terms. A learned potential proposed the structures, r²SCAN+rVV10 converged them, and any other method is a single point on those. This sort of step missed our check against measurements. Against 4 measured apparent activation energies, of silanes with silica's OH and of water with Al–CH₃, with zero-point terms added, r²SCAN+rVV10 was off by 0.27 eV on average (31% of their mean size), and too low in 2. On the same structures the error was 0.26 eV (30%) in HSE06-D3(BJ), 0.28 eV (33%) in rev-vdW-DF2, 0.48 eV (56%) in RPBE. Of 5 differences over 0.3 eV between those cases, r²SCAN+rVV10 had the right sign in 3, and was off by 0.45 eV (55%) on average. One reference was measured in supercritical CO₂, and one is our slope through two measured rates. No barrier of a metal precursor, or on a nitride, was checked. As a rough test of energies, one molecule's ligand exchanges in r²SCAN+rVV10 released this share of a whole cycle's measured heat, which includes the film's condensation: 72% for Al₂O₃. RPBE has no dispersion term, so can put a state that dispersion binds, as it does a large adsorbed molecule, far too high. The methods' agreement is therefore also counted without it. A value “on a cluster” is a hybrid's on the slab, corrected to the named method on a cluster that is cut from it, and so isn't independent of that hybrid's."], "members": [{"member": "SiH(NMe₂)₃", "r²SCAN+rVV10": -0.97, "CCSD(T) on a cluster": -0.98, "HSE06-D3(BJ)": -1.0, "rev-vdW-DF2": -0.86, "RPBE": 0.28, "ωB97M-V": -0.97}, {"member": "SiMe₂(NMe₂)₂", "note": "Its own record lists a doubt.", "r²SCAN+rVV10": -1.0, "CCSD(T) on a cluster": -0.98, "HSE06-D3(BJ)": -1.0, "rev-vdW-DF2": -0.91, "RPBE": 0.14, "ωB97M-V": -0.97}, {"member": "SiMe₃(NMe₂)", "r²SCAN+rVV10": -1.02, "CCSD(T) on a cluster": -0.98, "HSE06-D3(BJ)": -1.05, "rev-vdW-DF2": -0.97, "RPBE": -0.02, "ωB97M-V": -0.98}], "agreement": {"margin": 0.03, "all methods but CCSD(T) on a cluster and RPBE": {"on_each_member's_sign": {"agree": 3, "disagree": 0}, "on_each_pair's_order": {"agree": 0, "disagree": 0, "too_close_to_tell": 3}}, "all methods": {"on_each_member's_sign": {"agree": 0, "disagree": 2, "too_close_to_tell": 1}, "on_each_pair's_order": {"agree": 0, "disagree": 0, "too_close_to_tell": 3}}, "HSE06-D3(BJ) against r²SCAN+rVV10": {"on_each_member's_sign": {"agree": 3, "disagree": 0}, "on_each_pair's_order": {"agree": 1, "disagree": 0, "too_close_to_tell": 2}, "mean_difference": -0.02, "mean_absolute_difference_as_percent_of_the_mean_size": 2.0, "mean_absolute_difference_in_changes_between_members_as_percent_of_their_mean_size": 60.0}, "rev-vdW-DF2 against r²SCAN+rVV10": {"on_each_member's_sign": {"agree": 3, "disagree": 0}, "on_each_pair's_order": {"agree": 1, "disagree": 0, "too_close_to_tell": 2}, "mean_difference": 0.0833, "mean_absolute_difference_as_percent_of_the_mean_size": 8.4, "mean_absolute_difference_in_changes_between_members_as_percent_of_their_mean_size": 120.0}, "ωB97M-V against r²SCAN+rVV10": {"on_each_member's_sign": {"agree": 3, "disagree": 0}, "on_each_pair's_order": {"agree": 0, "disagree": 0, "too_close_to_tell": 3}, "mean_difference": 0.0233, "mean_absolute_difference_as_percent_of_the_mean_size": 2.3, "mean_absolute_difference_in_changes_between_members_as_percent_of_their_mean_size": 80.0}, "CCSD(T) on a cluster against r²SCAN+rVV10": {"on_each_member's_sign": {"agree": 3, "disagree": 0}, "on_each_pair's_order": {"agree": 0, "disagree": 0, "too_close_to_tell": 3}, "mean_difference": 0.0167, "mean_absolute_difference_as_percent_of_the_mean_size": 2.3, "mean_absolute_difference_in_changes_between_members_as_percent_of_their_mean_size": 100.0}, "RPBE against r²SCAN+rVV10": {"on_each_member's_sign": {"agree": 0, "disagree": 2, "too_close_to_tell": 1}, "on_each_pair's_order": {"agree": 1, "disagree": 0, "too_close_to_tell": 2}, "mean_difference": 1.13, "mean_absolute_difference_as_percent_of_the_mean_size": 113.4, "mean_absolute_difference_in_changes_between_members_as_percent_of_their_mean_size": 500.0}}}, {"quantity": "the reaction energy, in eV", "methods_and_checks": ["Plane-wave PAW DFT on slabs in the DFT code, with no zero-point terms. A learned potential proposed the structures, r²SCAN+rVV10 converged them, and any other method is a single point on those. This sort of step missed our check against measurements. Against 4 measured apparent activation energies, of silanes with silica's OH and of water with Al–CH₃, with zero-point terms added, r²SCAN+rVV10 was off by 0.27 eV on average (31% of their mean size), and too low in 2. On the same structures the error was 0.26 eV (30%) in HSE06-D3(BJ), 0.28 eV (33%) in rev-vdW-DF2, 0.48 eV (56%) in RPBE. Of 5 differences over 0.3 eV between those cases, r²SCAN+rVV10 had the right sign in 3, and was off by 0.45 eV (55%) on average. One reference was measured in supercritical CO₂, and one is our slope through two measured rates. No barrier of a metal precursor, or on a nitride, was checked. As a rough test of energies, one molecule's ligand exchanges in r²SCAN+rVV10 released this share of a whole cycle's measured heat, which includes the film's condensation: 72% for Al₂O₃. RPBE has no dispersion term, so can put a state that dispersion binds, as it does a large adsorbed molecule, far too high. The methods' agreement is therefore also counted without it. A value “on a cluster” is a hybrid's on the slab, corrected to the named method on a cluster that is cut from it, and so isn't independent of that hybrid's."], "members": [{"member": "SiH(NMe₂)₃", "r²SCAN+rVV10": -1.23, "HSE06-D3(BJ)": -1.25, "rev-vdW-DF2": -1.14, "RPBE": -0.63, "ωB97M-V": -1.18}, {"member": "SiMe₂(NMe₂)₂", "note": "Its own record lists a doubt.", "r²SCAN+rVV10": -1.34, "HSE06-D3(BJ)": -1.36, "rev-vdW-DF2": -1.26, "RPBE": -0.79, "ωB97M-V": -1.28}, {"member": "SiMe₃(NMe₂)", "r²SCAN+rVV10": -0.98, "CCSD(T) on a cluster": -1.01, "HSE06-D3(BJ)": -1.07, "rev-vdW-DF2": -0.89, "RPBE": -0.62, "ωB97M-V": -1.0}], "agreement": {"margin": 0.03, "all methods but RPBE and CCSD(T) on a cluster": {"on_each_member's_sign": {"agree": 3, "disagree": 0}, "on_each_pair's_order": {"agree": 3, "disagree": 0}}, "all methods": {"on_each_member's_sign": {"agree": 3, "disagree": 0}, "on_each_pair's_order": {"agree": 2, "disagree": 0, "too_close_to_tell": 1}}, "HSE06-D3(BJ) against r²SCAN+rVV10": {"on_each_member's_sign": {"agree": 3, "disagree": 0}, "on_each_pair's_order": {"agree": 3, "disagree": 0}, "mean_difference": -0.0433, "mean_absolute_difference_as_percent_of_the_mean_size": 3.7, "mean_absolute_difference_in_changes_between_members_as_percent_of_their_mean_size": 19.4}, "rev-vdW-DF2 against r²SCAN+rVV10": {"on_each_member's_sign": {"agree": 3, "disagree": 0}, "on_each_pair's_order": {"agree": 3, "disagree": 0}, "mean_difference": 0.0867, "mean_absolute_difference_as_percent_of_the_mean_size": 7.3, "mean_absolute_difference_in_changes_between_members_as_percent_of_their_mean_size": 2.8}, "ωB97M-V against r²SCAN+rVV10": {"on_each_member's_sign": {"agree": 3, "disagree": 0}, "on_each_pair's_order": {"agree": 3, "disagree": 0}, "mean_difference": 0.03, "mean_absolute_difference_as_percent_of_the_mean_size": 3.7, "mean_absolute_difference_in_changes_between_members_as_percent_of_their_mean_size": 22.2}, "RPBE against r²SCAN+rVV10": {"on_each_member's_sign": {"agree": 3, "disagree": 0}, "on_each_pair's_order": {"agree": 2, "disagree": 0, "too_close_to_tell": 1}, "mean_difference": 0.503, "mean_absolute_difference_as_percent_of_the_mean_size": 42.5, "mean_absolute_difference_in_changes_between_members_as_percent_of_their_mean_size": 66.7}}}]}